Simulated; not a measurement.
{"formula": "YH2Br", "space_group": "P-3m1", "property": "orbital make-up of the electronic states", "method": {"name": "r²SCAN+rVV10, with Löwdin's projections of the states", "program": "our DFT code", "known_error": "In our tests on 61 crystals, our DFT code and VASP agreed within 0.05 eV on a centre and 1 point on a share nine times in ten, but another choice of orbitals often changes a share by 10 to 60% of itself, and typically moves a centre by 0.1 eV, or by 0.3 for an early metal's d and 0.7 for a metal's p."}, "notes": ["Our DFT code projects the states on free atoms' orbitals, made orthogonal by Löwdin's method, and our own script averages over energy, so counts and shares are approximate.", "A shell's centre is the mean energy of the middle 80% of its filled states, over all its element's atoms, and its marks are the means around their 10% and 90% points. Its count includes its share of the bonds, so a formally empty shell has one too.", "Energies are from the valence-band top, and states are counted down to −12 eV, or −17 for Y 4d and Br 4p. A shell may have gaps between its marks, so its centre is a mean and needn't be a level. Weight in a distant band can pull a mark far out, and the centre too.", "The shares of the highest filled and the lowest empty state are means over any states that are degenerate with them. Those within 0.3 eV can differ, since a flatter band nearby can outweigh that state.", "The rest of the states lies in shells that aren't named, such as most elements' outer s, or in no orbital, as between the atoms. Most metals' empty p shells aren't projected on, so their neighbours' counts and shares take in part of that weight.", "The d shell of Y is wide enough to take in part of the neighbours' states, so its weight in the filled states can be too high.", "These states are calculated without spin–orbit coupling, which would split Br 4p.", "The remaining notes are on the crystal's structure and ground state.", "The gap in r²SCAN+rVV10 is typically 20 to 30% too narrow, by our tests."], "structure": {"cell": {"a": 3.742, "c": 10.302}, "sites": [["Y", "2d", "1/3", "2/3", 0.1553], ["H", "2c", 0, 0, 0.1365], ["H", "2d", "1/3", "2/3", 0.9401], ["Br", "2d", "1/3", "2/3", 0.6565]], "relaxed_in": "r²SCAN+rVV10", "starting_structure": "a calculated one from the Alexandria database"}, "values": {"filled_shells": {"Y 4d": {"electrons_per_atom": 1.9, "centre_eV": -3.8, "lower_mark_eV": null, "upper_mark_eV": -2.5}, "H 1s": {"electrons_per_atom": 1.2, "centre_eV": -3.96, "lower_mark_eV": -6.1, "upper_mark_eV": -2.3}, "Br 4p": {"electrons_per_atom": 5.3, "centre_eV": -3.53, "lower_mark_eV": -4.9, "upper_mark_eV": -2.7}}, "shares_within_0.3_eV_of_the_valence_band_top_percent": {"H 1s": 82, "Y 4d": 10, "Br 4p": 3, "the rest": 5}, "shares_within_0.3_eV_of_the_conduction_band_bottom_percent": {"Y 4d": 84, "Br 4p": 10, "H 1s": 1, "the rest": 5}, "shares_of_the_highest_filled_state_percent": {"H 1s": 90, "Y 4d": 2, "Br 4p": 1, "the rest": 6}, "shares_of_the_lowest_empty_state_percent": {"Y 4d": 76, "Br 4p": 16, "H 1s": 1, "the rest": 7}}, "ground_state": {"method": "r²SCAN+rVV10", "program": "our DFT code", "energy_above_hull_meV_per_atom": 0, "magnetic_order": "none"}, "notes_on_the_results": {"notes": ["Part of Y 4d lies far down, among the s bands, which pull its lower mark down to −7.6 eV, so that isn't given as a value."]}, "run_times": {"this_property": ["Our DFT code, r²SCAN+rVV10 single point with density of states (8 atoms, 192 k-points, 1,734-point k-mesh for the density of states): 7 s on 16 vCPUs (AMD EPYC)."]}}